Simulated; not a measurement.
{"formula": "TiAuGa", "space_group": "F-43m", "property": "dielectric response", "method": {"name": "r²SCAN perturbation theory, at 0 K", "program": "dft"}, "notes": ["In our tests on crystals that have gaps under 1.5 eV and no Pb or Bi, the electronic permittivity was up to 40% off.", "The indices and the reflectance, at normal incidence, hold well below the gap and above the vibrations, and the polarisability is by Clausius and Mossotti's relation.", "The listed frequencies are harmonic, at Γ and transverse, with each degenerate set given once. Stability away from Γ wasn't calculated.", "The static permittivity is for a cell that keeps its shape, so it leaves out any part from a piezoelectric strain.", "The values leave out spin–orbit coupling.", "The remaining notes are on the crystal's structure and ground state.", "In an intermetallic compound, boride, carbide or silicide of a transition metal, the gap in r²SCAN can be too wide as well as too narrow.", "With spin–orbit coupling a gap in r²SCAN is usually too narrow, so it needn't be nearer the real one than the gap without."], "caution": "Some of these results are doubtful; see the notes after them.", "structure": {"cell": {"a": 6.049}, "sites": [["Ti", "4a", 0, 0, 0], ["Au", "4c", 0.25, 0.25, 0.25], ["Ga", "4b", 0.5, 0.5, 0.5]], "relaxed_in": "r²SCAN", "starting_structure": "a calculated one from the Alexandria database"}, "values": {"static_permittivity": 26.0, "electronic_permittivity": 22.3, "ionic_permittivity": 3.65, "refractive_index": 4.72, "principal_refractive_indices": [4.722, 4.722, 4.722], "birefringence": 0.0, "reflectance_below_the_gap": 0.423, "electronic_polarisability_Å3_per_formula_unit": 11.6, "static_permittivity_tensor": [[26.0, 0, 0], [0, 26.0, 0], [0, 0, 26.0]], "electronic_permittivity_tensor": [[22.3, 0, 0], [0, 22.3, 0], [0, 0, 22.3]], "born_charges_e": [{"site": "Ti", "mean": 2.57}, {"site": "Au", "mean": -3.36}, {"site": "Ga", "mean": 0.79}], "infrared_active_frequencies_cm-1": [180, 229], "permittivity_that_each_adds": [0.53, 3.13], "other_optical_frequencies_cm-1": [], "highest_polar_longitudinal_frequency_cm-1": 245}, "ground_state": {"method": "r²SCAN", "program": "dft", "energy_above_hull_meV_per_atom": 17, "magnetic_order": "none"}, "notes_on_the_results": {"notes": ["The k-mesh may be coarse for the vibrations. It wasn't refined further, since a small error in their forces would change the static permittivity by under 4%.", "The least direct gap is only 1.14 eV in r²SCAN, whose gaps are usually too narrow, so the electronic permittivity and the figures that grow with it may be too large. In our tests r²SCAN's ε∞ was 7% above measurement in GaAs, but 29% in Cu₂O, whose band edge has d states.", "Of the 3.65 that the ions add to the mean permittivity, 3.13 comes from the vibration at 229 cm⁻¹ (kinetic energy 83% Ti and 17% Au) and 0.53 from that at 180 cm⁻¹ (77% Ga and 21% Au). The polar vibrations' mean frequency, weighted by what each adds and taken over inverse squares, is 220 cm⁻¹.", "The lowest optical vibration's kinetic energy is 77% Ga and 21% Au, and the highest one's 83% Ti and 17% Au.", "The remaining notes are on the crystal's structure and ground state.", "The crystal lies 17 meV per atom above another structure of this formula, one from our own calculations in space group P6_3mc."], "on_the_method": {"known_error": "In our tests against measurements, in r²SCAN, electronic permittivities over 5, in transition metals' compounds, were typically 16% too high (12 crystals), and static ones from 20 to 40 were 16% off (20, mostly measured at room temperature)."}}, "run_times": {"this_property": ["r²SCAN DFPT Γ-point phonons, permittivity and Born charges with their ground state (3 atoms, 432 k-points, further k-points of its own for the field's response): 24 s on 4 vCPUs (Intel Xeon)."]}}